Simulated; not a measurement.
{"formula": "Y5Ir4Cu", "space_group": "P4/mmm", "property": "magnetic ground state among collinear orders", "method": {"name": "r²SCAN", "program": "dft", "known_error": "On metals with no moment on V to Ni or in an f shell in our tests, it told rightly whether a magnet has a net moment or is an antiferromagnet in 4 of 7, gave moments to 7 of 18 that have no magnetic order, and made weak magnets' moments several times too large. Its competing phases and elements may have used any of our builds. Put on one zero, their energies agreed within 0.13 meV per atom in nine of ten, but about one magnetic run in fifty ended in another state."}, "notes": ["The moments are spins alone, and a site's is that within a sphere whose radius is about 0.4 of its atom's shortest bond.", "A label such as Ir1 counts that element's sites, in the structure's order.", "The values with spin–orbit coupling rest on a further run, with no atom moved and the spins started along c. All the others leave it out."], "caution": "Some of these results are doubtful; see the notes after them.", "values": {"magnetic_order": "antiferromagnetic", "kind_of_order_is_decided_in_this_method": false, "net_moment_μB_per_formula_unit": 0.0, "site_moments_μB": {"Ir1": [0.13, -0.13], "Ir2": [0.2, -0.2]}, "with_spin_orbit": {"sizes_of_spin_moments_μB": {"Ir": {"from": 0.05, "to": 0.21}}}, "without_it_on_the_same_k_points": {"sizes_of_spin_moments_μB": {"Ir": 0.22}}, "list_of_orders": [{"order": "spins opposed in all of the Ir2–Ir2 pairs at 6.98 Å", "energy_meV_per_magnetic_atom": -0.6}, {"order": "spins opposed in all of the Ir1–Ir1 pairs at 3.46 Å, all of the Ir1–Ir2 pairs at 3.47 Å and none of the Ir2–Ir2 pairs at 6.98 Å (0.3 μB on Ir)", "energy_meV_per_magnetic_atom": -0.5}, {"order": "spins opposed in none of the Ir1–Ir1 pairs at 3.46 Å, all of the Ir1–Ir2 pairs at 3.47 Å and all of the Ir2–Ir2 pairs at 6.98 Å", "energy_meV_per_magnetic_atom": 0.0}, {"order": "parallel spins on Ir2 with Ir1 opposed", "energy_meV_per_magnetic_atom": 0}]}, "structure": {"cell": {"a": 3.399, "c": 17.459}, "sites": [["Y", "1a", 0, 0, 0], ["Y", "2g", 0, 0, 0.1978], ["Y", "2g", 0, 0, 0.3949], ["Ir", "2h", 0.5, 0.5, 0.0993], ["Ir", "2h", 0.5, 0.5, 0.2989], ["Cu", "1d", 0.5, 0.5, 0.5]], "relaxed_in": "r²SCAN", "starting_structure": "a calculated one from the Alexandria database"}, "ground_state": {"method": "r²SCAN", "program": "dft", "energy_above_hull_meV_per_atom": 30}, "notes_on_the_results": {"notes": ["By their coarse meshes of k-points, the list's energies can be several meV off.", "The magnetic order is undecided, since the lowest states are too close to rank with confidence. One of them has a net moment of 0.7 μB per formula unit, and the values are for another. Spins are parallel out to 3.40 Å, and opposed in all of the Ir1–Ir1 pairs at 3.47 Å and in all of the Ir1–Ir2 pairs at 3.48 Å. The spins form alternating (001) layers, 3.5 to 7.0 Å apart. DFT often gives a metal weak moments that the real one lacks, so this one's may not be real.", "This is the lowest state found from 13 collinear starts. The list's distances and energies, per Ir, are from rougher runs with fewer k-points, on the structure relaxed from parallel spins. The order that ends lowest has all of Ir1–Ir1 at 3.46 Å, all of Ir1–Ir2 at 3.47 Å and all of Ir2–Ir2 at 6.98 Å opposed. With the two compared states relaxed and with the full k-points, this state lies 0.6 meV per Ir below parallel spins. The list leaves out further states, from +0.7 up."]}}